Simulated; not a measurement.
{"material": "amorphous SiO₂/largely crystalline HfO₂ with an oxide layer of 50% Sc and 50% Te", "family": "dipole layers between amorphous silica and largely crystalline hafnia", "design": {"dopant": "Sc", "codopant": "Te", "share": 50}, "added_cations_1e14_per_cm2": {"Sc": 3.63, "Te": 3.63}, "method": "Learned potentials made this structure. NEP89 quenched the two films, and PET-MAD relaxed them, and then, with every mass set to 25 u, melted the middle of the stack at 5000 K, held it at 3200 K for 4.5 ps, cooled it to 1400 K in 9 ps and then to 100 K, and relaxed it. r²SCAN at 500 eV (PAW, Γ point, dipole correction) then relaxed it for up to 12 steps, towards 0.12 eV/Å. Atoms tagged 0 stayed where the potentials put them, and those tagged 2 moved as one body. The undoped stacks' and crystalline oxides' values were calculated beforehand in the DFT code, with the same PAW files. A threshold shift is the vacuum step of a blank, which is the same stack with a layer of HfO₂, less this stack's.", "check_against_measurements": "This method missed its check: for six elements, differences between mean shifts were 0.32 V off, where 0.25 was allowed and predicting no change gives 0.44. That supports a large change's direction, and not its size. The other quantities are unchecked. Measured with Sc alone, in other stacks: −0.05 V for a whole film of its oxide, with fixed charge taken out (Adachi et al., ECS Transactions 11(4), 157, 2007). No measured shift was compared for Te.", "limits": "There is no silicon channel, gate metal or fixed charge, and the layer was put at the interface by hand. The potentials have no explicit long-range electrostatics. PET-MAD's energies favour large dipoles more than r²SCAN's do, so it probably exaggerates differences between layers. The slab's free faces can set its gap. The melt's height is fixed by an assumed volume for each oxide, which the added thickness mostly repeats.", "note": "This is one small glass. Its step scatters from glass to glass by 0.6 to 1.2 V, depending on the layer, so only the mean of many is a prediction. A state's shares are as the DFT code divides it among the atoms, and another division would give other shares.", "zero_of_the_shifts": "The blank only adds HfO₂ to HfO₂, which should shift nothing, yet its vacuum step lies 0.26 ± 0.05 V from that of the stack with no layer, for an unknown cause. So the zero of these shifts is unsure by about that much, and those from the blank were mostly more negative than the measured ones.", "threshold_shift_of_all_cells_V": {"mean": -0.511, "standard_error": 0.065, "cells": 126, "mean_from_the_stack_with_no_layer": -0.248}, "r2SCAN": {"vacuum_step_hafnia_less_silica_eV": -0.686, "slab_gap_eV": 3.048, "highest_filled_state_shares": {"O": 0.94, "Si": 0.0, "Hf": 0.06, "Te": 0.0, "Sc": 0.0}, "lowest_empty_state_shares": {"O": 0.42, "Si": 0.0, "Hf": 0.01, "Te": 0.46, "Sc": 0.1}, "threshold_shift_V": -0.873, "largest_force_left_eV_per_angstrom": 0.065, "dopants": {"Sc": {"effective_coordination_number": 4.79, "oxygen_bond_angstrom": 2.059, "share_of_its_oxygens_on_Si": 0.24, "share_of_its_oxygens_on_Hf": 0.59}, "Te": {"effective_coordination_number": 3.17, "oxygen_bond_angstrom": 1.913, "share_of_its_oxygens_on_Si": 0.25, "share_of_its_oxygens_on_Hf": 0.42}}, "Si_O_Si_bridges": 43, "oxygens_on_one_Si": 10, "O_O_bonds": 0}, "structure_from_the_learned_potentials": {"cell_angstrom": [10.5, 10.5, 29.0], "elements": "O O Si O O O O Si Si O O Si O O O Si O O Si Si Si O O Si O O O Si O O Si Si O O O O O Si Si O O O Si Si O O Si O O Si O O O O O O O O O Si O Si Si O O O O Si Si O O Si O Hf O Hf O Hf Hf O O Hf Hf O O O O Hf O O O O O O O Hf O Hf O Hf O Hf O O Hf O O Hf O O O Hf O Hf O O O O O Hf O O O Hf O O O O Hf Hf O Hf Hf Hf O O O Hf O O O O O Hf O O Te O O O Sc O Sc O Te O Sc O O Te O Sc O O Te O", "tags": "0111010001010011100100100000110011000100101011101110101000011010111101111122111211212222112221121111121221112222222211111211121212211212222112221111111111111111111111", "positions_angstrom": [[2.293, 9.936, 6.984], [8.095, 0.67, 9.558], [5.036, 8.905, 10.729], [3.698, 3.256, 10.451], [10.026, 10.475, 7.19], [8.107, 6.484, 10.119], [7.614, 9.796, 5.881], [3.198, 8.731, 6.39], [0.568, 2.601, 8.458], [8.385, 6.305, 15.543], [9.346, 1.275, 5.093], [2.352, 0.833, 13.098], [1.461, 1.271, 8.465], [9.196, 4.045, 5.224], [5.429, 3.646, 12.367], [6.561, 6.321, 9.562], [8.583, 7.488, 12.578], [6.15, 9.936, 8.036], [1.002, 10.329, 7.884], [6.727, 4.061, 11.421], [3.392, 6.002, 7.266], [3.493, 7.612, 7.543], [7.798, 4.981, 12.238], [0.441, 7.893, 5.59], [5.853, 1.203, 6.075], [0.282, 7.858, 7.231], [1.754, 5.787, 7.333], [6.083, 5.442, 6.532], [5.678, 7.552, 10.132], [5.934, 10.211, 10.405], [0.398, 6.431, 8.042], [9.341, 2.633, 6.013], [6.068, 4.923, 10.226], [1.51, 3.779, 9.017], [2.081, 8.043, 5.318], [0.166, 2.857, 6.916], [4.703, 9.292, 5.908], [2.91, 4.344, 9.562], [6.062, 10.117, 6.42], [10.09, 9.16, 5.009], [2.785, 2.418, 12.791], [6.029, 2.026, 8.536], [7.845, 5.836, 16.96], [9.2, 10.286, 5.784], [1.056, 9.495, 9.338], [2.426, 5.548, 10.606], [1.99, 9.292, 10.654], [9.614, 5.577, 7.446], [3.593, 0.067, 13.926], [4.145, 2.694, 11.893], [9.86, 2.531, 9.55], [6.267, 6.156, 7.975], [5.017, 8.899, 12.375], [4.55, 5.86, 6.065], [1.951, 0.01, 11.749], [10.116, 6.56, 5.078], [7.469, 5.895, 5.759], [5.995, 3.833, 6.536], [8.076, 2.392, 6.993], [6.538, 0.539, 9.16], [8.825, 5.154, 18.097], [9.087, 5.544, 5.869], [8.797, 1.778, 10.53], [3.85, 4.76, 8.236], [2.275, 5.266, 15.589], [1.541, 7.919, 11.469], [4.745, 1.205, 11.833], [1.099, 6.449, 10.934], [6.465, 2.39, 7.018], [7.543, 2.774, 10.921], [0.349, 6.733, 9.553], [8.722, 6.215, 11.637], [9.922, 1.985, 20.094], [9.979, 3.429, 18.588], [4.645, 0.528, 21.982], [8.137, 1.79, 23.561], [7.738, 10.159, 18.089], [1.058, 6.084, 19.921], [2.826, 3.405, 18.739], [6.383, 2.941, 23.99], [5.92, 10.147, 15.568], [8.191, 0.842, 19.864], [9.883, 4.376, 22.458], [10.291, 3.661, 16.369], [4.645, 5.778, 21.976], [9.89, 0.5, 23.935], [1.134, 0.533, 21.977], [4.639, 7.038, 23.558], [6.567, 2.071, 16.604], [4.665, 7.567, 18.295], [9.893, 8.191, 23.988], [8.141, 8.506, 22.175], [4.642, 8.505, 22.169], [6.301, 1.911, 19.998], [5.02, 2.077, 14.59], [4.638, 1.79, 23.561], [1.11, 2.06, 18.272], [6.326, 8.641, 18.739], [2.906, 10.099, 16.555], [6.228, 3.343, 18.489], [6.413, 9.899, 20.352], [1.135, 1.791, 23.56], [8.546, 9.628, 14.618], [1.134, 3.257, 22.168], [1.136, 7.041, 23.555], [2.942, 9.883, 20.251], [7.503, 7.154, 17.894], [7.822, 0.324, 16.199], [6.394, 0.5, 23.932], [4.637, 3.252, 22.166], [2.887, 5.748, 23.92], [9.89, 9.628, 22.461], [8.133, 5.784, 21.978], [2.886, 4.371, 22.456], [8.135, 3.256, 22.17], [1.129, 5.781, 21.975], [2.856, 1.95, 20.139], [2.915, 4.676, 20.381], [4.459, 2.129, 18.135], [2.948, 8.88, 18.39], [2.713, 7.209, 19.772], [2.887, 8.188, 23.986], [1.218, 4.686, 18.467], [4.589, 0.836, 19.91], [9.823, 4.627, 20.333], [6.388, 5.748, 23.934], [6.409, 7.216, 20.186], [6.387, 8.19, 23.991], [4.577, 6.1, 19.792], [6.393, 9.623, 22.464], [8.145, 0.533, 21.979], [0.996, 0.67, 19.906], [8.236, 6.151, 19.876], [6.386, 4.375, 22.46], [7.855, 1.768, 14.407], [9.885, 2.942, 23.988], [2.887, 0.499, 23.928], [8.139, 7.038, 23.562], [2.886, 2.94, 23.986], [1.137, 9.949, 18.317], [9.789, 10.031, 20.366], [1.14, 8.508, 22.164], [9.884, 5.749, 23.93], [2.89, 9.624, 22.461], [9.768, 0.819, 16.072], [8.173, 2.505, 18.456], [5.435, 0.086, 13.324], [1.105, 0.854, 14.127], [10.341, 5.776, 11.74], [6.698, 4.677, 16.838], [9.109, 7.728, 14.42], [4.475, 4.634, 18.408], [4.478, 0.793, 16.404], [9.398, 1.184, 11.9], [1.22, 3.658, 15.196], [6.512, 4.663, 20.07], [1.176, 0.696, 16.682], [9.922, 7.178, 19.847], [2.424, 2.553, 16.157], [2.265, 7.203, 15.424], [3.527, 9.082, 10.18], [9.579, 0.73, 13.818], [1.893, 7.478, 17.206], [0.607, 7.544, 14.672], [6.578, 3.103, 14.971], [4.776, 10.072, 18.299]]}, "structure_after_r2SCAN": {"cell_angstrom": [10.5, 10.5, 29.0], "elements": "O O Si O O O O Si Si O O Si O O O Si O O Si Si Si O O Si O O O Si O O Si Si O O O O O Si Si O O O Si Si O O Si O O Si O O O O O O O O O Si O Si Si O O O O Si Si O O Si O Hf O Hf O Hf Hf O O Hf Hf O O O O Hf O O O O O O O Hf O Hf O Hf O Hf O O Hf O O Hf O O O Hf O Hf O O O O O Hf O O O Hf O O O O Hf Hf O Hf Hf Hf O O O Hf O O O O O Hf O O Te O O O Sc O Sc O Te O Sc O O Te O Sc O O Te O", "tags": "0111010001010011100100100000110011000100101011101110101000011010111101111122111211212222112221121111121221112222222211111211121212211212222112221111111111111111111111", "positions_angstrom": [[2.293, 9.936, 6.984], [8.089, 0.68, 9.528], [5.02, 8.929, 10.748], [3.708, 3.266, 10.403], [10.026, 10.475, 7.19], [8.097, 6.47, 10.074], [7.614, 9.796, 5.881], [3.198, 8.731, 6.39], [0.568, 2.601, 8.458], [8.121, 6.632, 15.385], [9.346, 1.275, 5.093], [2.228, 0.913, 13.046], [1.461, 1.271, 8.465], [9.196, 4.045, 5.224], [5.406, 3.655, 12.314], [6.543, 6.352, 9.556], [8.497, 7.559, 12.464], [6.15, 9.936, 8.036], [1.002, 10.329, 7.884], [6.697, 4.092, 11.372], [3.392, 6.002, 7.266], [3.493, 7.612, 7.543], [7.775, 4.996, 12.203], [0.441, 7.893, 5.59], [5.853, 1.203, 6.075], [0.282, 7.858, 7.231], [1.754, 5.787, 7.333], [6.083, 5.442, 6.532], [5.667, 7.586, 10.131], [5.93, 10.224, 10.415], [0.398, 6.431, 8.042], [9.341, 2.633, 6.013], [6.007, 4.977, 10.223], [1.504, 3.783, 9.009], [2.081, 8.043, 5.318], [0.166, 2.857, 6.916], [4.703, 9.292, 5.908], [2.898, 4.354, 9.555], [6.062, 10.117, 6.42], [10.09, 9.16, 5.009], [2.685, 2.475, 12.682], [6.029, 2.026, 8.536], [7.533, 6.217, 16.801], [9.2, 10.286, 5.784], [1.05, 9.486, 9.322], [2.407, 5.546, 10.614], [1.965, 9.308, 10.654], [9.614, 5.577, 7.446], [3.478, 0.147, 13.854], [4.096, 2.707, 11.86], [9.827, 2.579, 9.496], [6.267, 6.156, 7.975], [4.979, 8.922, 12.398], [4.55, 5.86, 6.065], [1.85, 0.035, 11.722], [10.116, 6.56, 5.078], [7.469, 5.895, 5.759], [5.995, 3.833, 6.536], [8.076, 2.392, 6.993], [6.527, 0.541, 9.161], [8.525, 5.569, 17.938], [9.087, 5.544, 5.869], [8.759, 1.834, 10.463], [3.85, 4.76, 8.236], [1.967, 5.685, 15.341], [1.533, 7.925, 11.458], [4.667, 1.218, 11.781], [1.081, 6.455, 10.941], [6.465, 2.39, 7.018], [7.494, 2.821, 10.82], [0.344, 6.724, 9.551], [8.69, 6.243, 11.606], [9.644, 2.447, 19.934], [9.692, 3.867, 18.422], [4.34, 1.01, 21.817], [7.832, 2.272, 23.396], [7.493, 10.559, 17.965], [0.748, 6.528, 19.753], [2.531, 3.847, 18.571], [6.078, 3.423, 23.825], [5.713, 10.382, 15.482], [7.905, 1.3, 19.712], [9.578, 4.858, 22.294], [10.015, 4.077, 16.18], [4.339, 6.26, 21.812], [9.585, 0.982, 23.77], [0.829, 1.015, 21.813], [4.334, 7.52, 23.394], [6.332, 2.376, 16.462], [4.374, 7.996, 18.149], [9.588, 8.673, 23.823], [7.835, 8.988, 22.01], [4.337, 8.987, 22.005], [6.001, 2.372, 19.841], [4.786, 2.317, 14.483], [4.333, 2.272, 23.396], [0.826, 2.491, 18.101], [6.04, 9.068, 18.585], [2.662, 10.505, 16.412], [5.927, 3.774, 18.326], [6.106, 10.361, 20.187], [0.83, 2.273, 23.395], [8.327, 9.924, 14.515], [0.829, 3.739, 22.004], [0.831, 7.523, 23.39], [2.653, 10.341, 20.088], [7.163, 7.55, 17.694], [7.605, 0.662, 16.079], [6.089, 0.982, 23.768], [4.332, 3.734, 22.002], [2.582, 6.23, 23.756], [9.585, 10.11, 22.297], [7.828, 6.266, 21.813], [2.581, 4.853, 22.291], [7.83, 3.738, 22.006], [0.824, 6.263, 21.81], [2.575, 2.41, 19.972], [2.612, 5.14, 20.207], [4.174, 2.562, 17.944], [2.661, 9.306, 18.256], [2.402, 7.662, 19.61], [2.582, 8.67, 23.822], [0.92, 5.123, 18.298], [4.304, 1.283, 19.751], [9.531, 5.085, 20.166], [6.083, 6.23, 23.769], [6.127, 7.676, 20.034], [6.082, 8.672, 23.827], [4.281, 6.535, 19.633], [6.088, 10.105, 22.299], [7.84, 1.015, 21.815], [0.705, 1.119, 19.738], [7.939, 6.591, 19.713], [6.081, 4.857, 22.296], [7.615, 2.051, 14.25], [9.58, 3.424, 23.823], [2.582, 0.981, 23.764], [7.834, 7.52, 23.398], [2.581, 3.422, 23.821], [0.864, 10.379, 18.156], [9.496, 10.497, 20.193], [0.834, 8.99, 22.0], [9.579, 6.231, 23.766], [2.585, 10.106, 22.296], [9.531, 1.204, 15.916], [7.886, 2.933, 18.302], [5.335, 0.134, 13.308], [0.973, 0.994, 14.062], [10.31, 5.808, 11.75], [6.402, 5.047, 16.675], [8.893, 8.025, 14.295], [4.176, 5.073, 18.248], [4.269, 1.139, 16.295], [9.372, 1.301, 11.837], [0.93, 4.068, 15.01], [6.197, 5.121, 19.894], [0.95, 1.109, 16.522], [9.612, 7.624, 19.649], [2.124, 2.989, 15.97], [2.036, 7.617, 15.269], [3.512, 9.117, 10.197], [9.428, 0.985, 13.771], [1.642, 7.884, 17.037], [0.384, 7.975, 14.54], [6.329, 3.357, 14.802], [4.502, 10.497, 18.148]]}, "run_times": ["melt and quench of 2 cells with the learned potential PET-MAD, 64 runs (166 atoms): 2,055 to 4,814 s each on 4 vCPUs (AMD EPYC, Intel Xeon).", "r²SCAN relaxation, 128 runs (166 atoms): 116 to 928 s each on 16 vCPUs (AMD EPYC, Intel Xeon).", "HSE06 single point, 4 runs (166 atoms): 445 to 542 s each on 16 vCPUs (AMD EPYC)."]}